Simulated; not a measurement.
{"series": "Crystals in P4/mbm with 4 Cu, 2 In and 4 X in the primitive cell: Hall coefficients", "what_changes": "the element X, and at times its site or the structure's type", "about": "These values are gathered from the members' own records, and the series may have further members that aren't given here. A pair of members is compared in the methods that have both. The methods disagree on it if two put it in opposite orders, each by more than any stated margin, and it's otherwise too close to tell if one is within that margin. Signs are counted likewise. A percentage is null where the mean size is within the margin. Agreement between methods doesn't show that they're right.", "quantities": [{"quantity": "the mean weak-field Hall coefficient at 295 K, for equal mean free paths, in 1e-10 m³/C", "methods_and_checks": ["Plane-wave PAW DFT, on perfect crystals at zero pressure, some of which may really be disordered, or stable only at another pressure or temperature. The main method is r²SCAN. Every method takes the main one's 0 K lattice. The transport is semiclassical, and the scattering isn't calculated: all states are assumed to have equal paths. The mean is a third of the Hall tensor's trace, and is negative for electrons. Our Hall coefficients missed their lab check, which was fixed beforehand for equal paths. In 15 nonmagnetic compounds at room temperature, two of them silicides and none an aluminide, the main method's differed from the measured ones by a median 59%, with one sign wrong, and 5 of 14 elements' signs were wrong too. For equal times the compounds' differed by 57%, with no sign wrong. With the phonons' own scattering they differed by 39%, with no sign wrong, in the 14 that gave a value. Most of the measurements are of films or were read off figures, and three doubtful ones were left out. Other studies of three of our worst misses, which we looked for only afterwards, differ from those used by up to tenfold and lie nearer to ours, so these figures may overstate our errors up to twofold."], "members": [{"member": "Y2Cu2In (P4/mbm)", "note": "In HSE06 the program warned of a possible lower state, with a gap or unpaired spins, though true metals can get that warning too. None was searched for.", "r²SCAN": 1.14, "PBEsol": 1.09, "LAK": 1.32, "HSE06": 1.32, "r²SCAN with spin–orbit coupling": 1.13}, {"member": "La2Cu2In (P4/mbm)", "note": "In HSE06 the program warned of a possible lower state, with a gap or unpaired spins, though true metals can get that warning too. None was searched for. The mean Hall coefficient's sign depends on the scattering: r²SCAN's for equal paths is the opposite of that for equal times, and so may be wrong. In r²SCAN its bands' parts of the mean Hall coefficient for equal paths nearly cancel, so unequal scattering could change even its sign. In LAK the Hall tensor's terms change sharply with energy, which our row of energies may not resolve, so at 295 K it may be 10% off or more.", "r²SCAN": 1.13, "PBEsol": 1.58, "LAK": 0.937, "HSE06": 1.86, "r²SCAN with spin–orbit coupling": 1.25}, {"member": "Lu2Cu2In (P4/mbm)", "note": "In HSE06 the program warned of a possible lower state, with a gap or unpaired spins, though true metals can get that warning too. None was searched for. In r²SCAN its ρλ differs 2.2-fold between directions, so a polycrystal's Hall coefficient can lie far from this mean.", "r²SCAN": 1.56, "PBEsol": 1.23, "LAK": 1.63, "HSE06": 1.38, "r²SCAN with spin–orbit coupling": 1.62}], "agreement": {"margin": 0.05, "all methods": {"on_each_member's_sign": {"agree": 3, "disagree": 0}, "on_each_pair's_order": {"agree": 1, "disagree": 2}}, "PBEsol against r²SCAN": {"on_each_member's_sign": {"agree": 3, "disagree": 0}, "on_each_pair's_order": {"agree": 1, "disagree": 1, "too_close_to_tell": 1}, "mean_difference": 0.0233, "mean_absolute_difference_as_percent_of_the_mean_size": 21.7, "mean_absolute_difference_in_changes_between_members_as_percent_of_their_mean_size": 181.4}, "LAK against r²SCAN": {"on_each_member's_sign": {"agree": 3, "disagree": 0}, "on_each_pair's_order": {"agree": 2, "disagree": 0, "too_close_to_tell": 1}, "mean_difference": 0.019, "mean_absolute_difference_as_percent_of_the_mean_size": 11.6, "mean_absolute_difference_in_changes_between_members_as_percent_of_their_mean_size": 86.7}, "HSE06 against r²SCAN": {"on_each_member's_sign": {"agree": 3, "disagree": 0}, "on_each_pair's_order": {"agree": 1, "disagree": 1, "too_close_to_tell": 1}, "mean_difference": 0.243, "mean_absolute_difference_as_percent_of_the_mean_size": 28.5, "mean_absolute_difference_in_changes_between_members_as_percent_of_their_mean_size": 211.6}, "r²SCAN with spin–orbit coupling against r²SCAN": {"on_each_member's_sign": {"agree": 3, "disagree": 0}, "on_each_pair's_order": {"agree": 2, "disagree": 0, "too_close_to_tell": 1}, "mean_difference": 0.0567, "mean_absolute_difference_as_percent_of_the_mean_size": 5.0, "mean_absolute_difference_in_changes_between_members_as_percent_of_their_mean_size": 30.2}}}, {"quantity": "the mean weak-field Hall coefficient at 295 K, for equal relaxation times, in 1e-10 m³/C", "methods_and_checks": ["Plane-wave PAW DFT, on perfect crystals at zero pressure, some of which may really be disordered, or stable only at another pressure or temperature. The main method is r²SCAN. Every method takes the main one's 0 K lattice. The transport is semiclassical, and the scattering isn't calculated: all states are assumed to have equal times. The mean is a third of the Hall tensor's trace, and is negative for electrons. Our Hall coefficients missed their lab check, which was fixed beforehand for equal paths. In 15 nonmagnetic compounds at room temperature, two of them silicides and none an aluminide, the main method's differed from the measured ones by a median 59%, with one sign wrong, and 5 of 14 elements' signs were wrong too. For equal times the compounds' differed by 57%, with no sign wrong. With the phonons' own scattering they differed by 39%, with no sign wrong, in the 14 that gave a value. Most of the measurements are of films or were read off figures, and three doubtful ones were left out. Other studies of three of our worst misses, which we looked for only afterwards, differ from those used by up to tenfold and lie nearer to ours, so these figures may overstate our errors up to twofold."], "members": [{"member": "Y2Cu2In (P4/mbm)", "note": "In HSE06 the program warned of a possible lower state, with a gap or unpaired spins, though true metals can get that warning too. None was searched for.", "r²SCAN": 1.67, "PBEsol": 0.822, "LAK": 2.68, "HSE06": 1.83, "r²SCAN with spin–orbit coupling": 1.39}, {"member": "La2Cu2In (P4/mbm)", "note": "In HSE06 the program warned of a possible lower state, with a gap or unpaired spins, though true metals can get that warning too. None was searched for. The mean Hall coefficient's sign depends on the scattering: r²SCAN's for equal paths is the opposite of that for equal times, and so may be wrong. In r²SCAN its bands' parts of the mean Hall coefficient for equal paths nearly cancel, so unequal scattering could change even its sign. In LAK the Hall tensor's terms change sharply with energy, which our row of energies may not resolve, so at 295 K it may be 10% off or more.", "r²SCAN": -1.21, "PBEsol": -1.01, "LAK": -1.25, "HSE06": -0.901, "r²SCAN with spin–orbit coupling": -0.707}, {"member": "Lu2Cu2In (P4/mbm)", "note": "In HSE06 the program warned of a possible lower state, with a gap or unpaired spins, though true metals can get that warning too. None was searched for. In r²SCAN its ρλ differs 2.2-fold between directions, so a polycrystal's Hall coefficient can lie far from this mean.", "r²SCAN": 2.47, "PBEsol": 1.84, "LAK": 2.63, "HSE06": 1.88, "r²SCAN with spin–orbit coupling": 2.38}], "agreement": {"margin": 0.05, "all methods": {"on_each_member's_sign": {"agree": 3, "disagree": 0}, "on_each_pair's_order": {"agree": 2, "disagree": 0, "too_close_to_tell": 1}}, "PBEsol against r²SCAN": {"on_each_member's_sign": {"agree": 3, "disagree": 0}, "on_each_pair's_order": {"agree": 3, "disagree": 0}, "mean_difference": -0.426, "mean_absolute_difference_as_percent_of_the_mean_size": 31.4, "mean_absolute_difference_in_changes_between_members_as_percent_of_their_mean_size": 28.5}, "LAK against r²SCAN": {"on_each_member's_sign": {"agree": 3, "disagree": 0}, "on_each_pair's_order": {"agree": 2, "disagree": 0, "too_close_to_tell": 1}, "mean_difference": 0.377, "mean_absolute_difference_as_percent_of_the_mean_size": 22.6, "mean_absolute_difference_in_changes_between_members_as_percent_of_their_mean_size": 28.5}, "HSE06 against r²SCAN": {"on_each_member's_sign": {"agree": 3, "disagree": 0}, "on_each_pair's_order": {"agree": 2, "disagree": 0, "too_close_to_tell": 1}, "mean_difference": -0.0403, "mean_absolute_difference_as_percent_of_the_mean_size": 19.8, "mean_absolute_difference_in_changes_between_members_as_percent_of_their_mean_size": 24.4}, "r²SCAN with spin–orbit coupling against r²SCAN": {"on_each_member's_sign": {"agree": 3, "disagree": 0}, "on_each_pair's_order": {"agree": 3, "disagree": 0}, "mean_difference": 0.0443, "mean_absolute_difference_as_percent_of_the_mean_size": 16.3, "mean_absolute_difference_in_changes_between_members_as_percent_of_their_mean_size": 21.3}}}, {"quantity": "the transverse magnetoresistance at 295 K, in 10 T and for a path of 10 nm, in %", "methods_and_checks": ["Plane-wave PAW DFT, on perfect crystals at zero pressure, some of which may really be disordered, or stable only at another pressure or temperature. The main method is r²SCAN. Every method takes the main one's 0 K lattice. The transport is semiclassical, and the scattering isn't calculated: all states are assumed to have equal paths. It's a mean over three axes at right angles, and has no lab check."], "members": [{"member": "Y2Cu2In (P4/mbm)", "note": "In HSE06 the program warned of a possible lower state, with a gap or unpaired spins, though true metals can get that warning too. None was searched for.", "r²SCAN": 3.0, "PBEsol": 3.2, "LAK": 2.8, "HSE06": 3.1, "r²SCAN with spin–orbit coupling": 3.5}, {"member": "La2Cu2In (P4/mbm)", "note": "In HSE06 the program warned of a possible lower state, with a gap or unpaired spins, though true metals can get that warning too. None was searched for.", "r²SCAN": 3.1, "PBEsol": 3.1, "LAK": 3.1, "HSE06": 3.1, "r²SCAN with spin–orbit coupling": 3.2}, {"member": "Lu2Cu2In (P4/mbm)", "note": "In HSE06 the program warned of a possible lower state, with a gap or unpaired spins, though true metals can get that warning too. None was searched for.", "r²SCAN": 3.2, "PBEsol": 3.4, "LAK": 3.0, "HSE06": 3.3, "r²SCAN with spin–orbit coupling": 3.9}], "agreement": {"margin": 0.01, "all methods": {"on_each_member's_sign": {"agree": 3, "disagree": 0}, "on_each_pair's_order": {"agree": 1, "disagree": 2}}, "PBEsol against r²SCAN": {"on_each_member's_sign": {"agree": 3, "disagree": 0}, "on_each_pair's_order": {"agree": 2, "disagree": 1}, "mean_difference": 0.133, "mean_absolute_difference_as_percent_of_the_mean_size": 4.3, "mean_absolute_difference_in_changes_between_members_as_percent_of_their_mean_size": 100.0}, "LAK against r²SCAN": {"on_each_member's_sign": {"agree": 3, "disagree": 0}, "on_each_pair's_order": {"agree": 2, "disagree": 1}, "mean_difference": -0.133, "mean_absolute_difference_as_percent_of_the_mean_size": 4.3, "mean_absolute_difference_in_changes_between_members_as_percent_of_their_mean_size": 100.0}, "HSE06 against r²SCAN": {"on_each_member's_sign": {"agree": 3, "disagree": 0}, "on_each_pair's_order": {"agree": 2, "disagree": 0, "too_close_to_tell": 1}, "mean_difference": 0.0667, "mean_absolute_difference_as_percent_of_the_mean_size": 2.2, "mean_absolute_difference_in_changes_between_members_as_percent_of_their_mean_size": 50.0}, "r²SCAN with spin–orbit coupling against r²SCAN": {"on_each_member's_sign": {"agree": 3, "disagree": 0}, "on_each_pair's_order": {"agree": 2, "disagree": 1}, "mean_difference": 0.433, "mean_absolute_difference_as_percent_of_the_mean_size": 14.0, "mean_absolute_difference_in_changes_between_members_as_percent_of_their_mean_size": 300.0}}}]}